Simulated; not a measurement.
{"formula": "HoN", "space_group": "Fm-3m", "property": "relaxed structure and ground state", "method": {"name": "PBE0", "program": "our DFT code", "in_general": "The crystal is relaxed with density functional theory in our DFT code, a plane-wave PAW code, using PBE0, a hybrid functional with a quarter of exact exchange, with spin. DFT starts from a learned potential's guess (PET-MAD or PET-OMat) where that lies near the starting structure, and from the starting structure too where the guess goes far. A few collinear magnetic orders are tried wherever a moment survives, and the relaxation keeps the starting symmetry unless such an order lowers it. All this is at 0 K, for perfectly ordered crystals, without zero-point energy, spin–orbit coupling, a Hubbard U or long-range dispersion forces. Here r²SCAN relaxes each crystal first and searches its magnetic orders. PBE0 then relaxes it again on a coarser k-mesh, and its energy is corrected to the usual mesh by the change that r²SCAN shows between the two. In HSE06, where we tested it, that leaves an error of about 2 meV per atom in an insulator, and up to 20 in a metal. Where both functionals give a crystal no moments and a gap of over 0.15 eV, and r²SCAN shows that the coarser mesh displaces its structure, that is corrected in the same way.", "caveats": ["Holding 4f in the core can leave false steps in formation energy against La and Lu, which keep it in the valence. We haven't measured them in PBE0. A frozen 4f shell overstates the lanthanides' contraction. In our r²SCAN tests against measured cells, insulators' volumes were typically 2% too large with Pr or Nd and 1 to 2% too small with Dy to Tm, against 0.5% too large with Y, La or Lu.", "Our PAW files hold the 4f electrons of Ho in the core, as those of a trivalent ion, so its 4f moments and levels are left out unless a method treats that shell by name."]}, "notes": ["Ho is calculated as trivalent, with its 4f electrons held in the core, so their moment and levels are left out. Its PAW file is pslibrary's, regenerated by Quantum ESPRESSO 7.5's atomic code with an added f projector that was set by agreement with VASP.", "Holding 4f in the core can leave false steps in formation energy against La and Lu, which keep it in the valence. We haven't measured them in PBE0. A frozen 4f shell overstates the lanthanides' contraction. In our r²SCAN tests against measured cells, insulators' volumes were typically 2% too large with Pr or Nd and 1 to 2% too small with Dy to Tm, against 0.5% too large with Y, La or Lu."], "values": {"volume_Å3_per_atom": 14.26, "density_g_per_cm3": 10.42, "band_gap_eV": 1.53, "least_direct_gap_eV": 2.0, "magnetic_order_without_4f_moments": "none"}, "structure": {"cell": {"a": 4.85}, "sites": [["Ho", "4a", 0, 0, 0], ["N", "4b", 0.5, 0.5, 0.5]], "relaxed_in": "PBE0", "starting_structure": "a measured one from the Crystallography Open Database", "before_relaxation": {"space_group": "Fm-3m", "cell": {"a": 4.87}, "sites": [["Ho", "4a", 0, 0, 0], ["N", "4b", 0.5, 0.5, 0.5]]}}, "measured": ["Measured at an unlisted temperature: a = 4.870 Å (Child et al., Physical Review 131, 922, 1963; COD 1537714). The relaxed volume is 1.2% smaller."], "notes_on_the_results": {"notes": ["Relaxed HoN: space group Fm-3m, 2 atoms in the primitive cell, 14.26 Å³ per atom, 10.42 g/cm³", "Neighbours: Ho has 6 N at 2.43 Å and 12 Ho at 3.43 Å [HoN₆ octahedron]. N has 6 Ho at 2.43 Å.", "Formation energy: −1.866 eV per atom, from hcp Ho (space group P6_3/mmc, with weak ferrimagnetic 5d moments in PBE0) and N₂ molecules.", "Magnetism: no moments. Ho's 4f moment is left out, since its 4f electrons are held in the core.", "r²SCAN had relaxed the crystal to 14.26 Å³ per atom.", "Band gap (PBE0): 1.53 eV, indirect, from Γ to X. The least direct gap is 2.00 eV, at X. On this structure r²SCAN's gap is 0.41 eV, and its least direct gap is 0.81 eV."]}, "run_times": {"this_calculation": ["Our DFT code, r²SCAN single point, 5 runs (2 atoms): from 1 s (11×11×11 k-mesh) to 2 s (3,456 k-points) on 4 vCPUs, summing to 7 s.", "Our DFT code, r²SCAN relaxation (2 atoms, 9×9×9 k-mesh, 5 steps): 3 s on 4 vCPUs (Intel Xeon).", "Our DFT code, PBE0 relaxation (2 atoms, 7×7×7 k-mesh, 2 steps): 19 s on 16 vCPUs (Intel Xeon).", "Our DFT code, r²SCAN single point with band energies, 2 runs (2 atoms, 9×9×9 k-mesh): 1 s (bands at 145 k-points) and 1 s (bands at 5 k-points) on 4 vCPUs (AMD EPYC).", "Our DFT code, PBE0 single point (2 atoms, 8×8×8 k-mesh): 12 s on 16 vCPUs (Intel Xeon).", "Together these used 9.1 vCPU-minutes."]}}